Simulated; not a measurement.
{"formula": "CsSmCdSe3", "space_group": "Cmcm", "property": "relaxed structure and ground state", "method": {"name": "SCAN", "program": "VASP 6.6.1", "in_general": "The crystal is relaxed with density functional theory in VASP, a plane-wave PAW code, using SCAN, a meta-GGA functional, with spin. DFT starts from a learned potential's guess (PET-MAD or PET-OMat) where that lies near the starting structure, and from the starting structure too where the guess goes far. A few collinear magnetic orders are tried wherever a moment survives, and the relaxation keeps the starting symmetry unless such an order lowers it. All this is at 0 K, for perfectly ordered crystals, without zero-point energy, spin–orbit coupling, a Hubbard U or long-range dispersion forces. VASP gives the energies, forces and stresses, and our own optimiser moves the atoms and the cell, with the stress corrected for the finite cutoff.", "caveats": ["Sm's empty 4f level may really lie below the conduction band, and narrow the gap.", "Holding 4f in the core can leave false steps in formation energy against La and Lu, which keep it in the valence. We haven't measured them in SCAN. A frozen 4f shell overstates the lanthanides' contraction. In our r²SCAN tests against measured cells, insulators' volumes were typically 2% too large with Pr or Nd and 1 to 2% too small with Dy to Tm, against 0.5% too large with Y, La or Lu.", "Our PAW files hold the 4f electrons of Sm in the core, as those of a trivalent ion, so its 4f moments and levels are left out unless a method treats that shell by name."]}, "notes": ["Sm is calculated as trivalent, with its 4f electrons held in the core, so their moment and levels are left out.", "Holding 4f in the core can leave false steps in formation energy against La and Lu, which keep it in the valence. We haven't measured them in SCAN. A frozen 4f shell overstates the lanthanides' contraction. In our r²SCAN tests against measured cells, insulators' volumes were typically 2% too large with Pr or Nd and 1 to 2% too small with Dy to Tm, against 0.5% too large with Y, La or Lu. Sm's empty 4f level may really lie below the conduction band, and narrow the gap."], "values": {"volume_Å3_per_atom": 32.55, "density_g_per_cm3": 5.38, "formation_energy_eV_per_atom": -1.563, "band_gap_eV": 2.53, "least_direct_gap_eV": 2.53, "magnetic_order_without_4f_moments": "none"}, "structure": {"cell": {"a": 4.324, "b": 16.043, "c": 11.263}, "sites": [["Cs", "4c", 0, 0.2566, 0.25], ["Sm", "4a", 0, 0, 0], ["Cd", "4c", 0, 0.5397, 0.25], ["Se", "4c", 0, 0.94, 0.25], ["Se", "8f", 0, 0.3798, 0.5499]], "relaxed_in": "SCAN", "starting_structure": "a measured one from the Crystallography Open Database", "before_relaxation": {"space_group": "Cmcm", "cell": {"a": 4.3, "b": 15.779, "c": 11.201}, "sites": [["Cs", "4c", 0, 0.2575, 0.25], ["Sm", "4a", 0, 0, 0], ["Cd", "4c", 0, 0.5407, 0.25], ["Se", "4c", 0, 0.9397, 0.25], ["Se", "8f", 0, 0.3783, 0.5488]]}}, "measured": ["Measured at 153 K: a = 4.300 Å, b = 15.779 Å and c = 11.201 Å (Mitchell et al., Inorganic Chemistry, 2003; COD 4313791). The relaxed volume is 2.8% larger. In the measured cell, the relaxed fractional coordinates put every atom within 0.03 Å of its measured place."], "notes_on_the_results": {"notes": ["Relaxed CsSmCdSe₃: space group Cmcm, 12 atoms in the primitive cell, 32.55 Å³ per atom, 5.38 g/cm³", "Neighbours: Cs has 8 Se (2 at 3.65, 4 at 3.81 and 2 at 3.91 Å). Sm has 6 Se (4 at 2.95 and 2 at 2.98 Å) [SmSe₆ octahedron, angles 86 to 94°]. Cd has 4 Se (2 at 2.60 and 2 at 2.69 Å) [CdSe₄ tetrahedron, angles 107 to 120°]. Se1 has 2 Cd at 2.69 Å (107° apart), 2 Sm at 2.98 Å and 2 Cs at 3.65 Å. Se2 has 1 Cd at 2.60 Å, 2 Sm at 2.95 Å and 3 Cs (2 at 3.81 and 1 at 3.91 Å). The shortest Sm–Cd distance is 3.61 Å.", "Formation energy: −1.563 eV per atom, from bcc Cs (space group Im-3m), rhombohedral Sm (space group R-3m), hcp Cd (space group P6_3/mmc) and trigonal Se (space group P3_121).", "Magnetism: no moments survive from a start with parallel spins. Sm's 4f moment is left out, since its 4f electrons are held in the core.", "Band gap (SCAN): 2.53 eV, direct, at Γ."]}, "run_times": {"this_calculation": ["VASP, SCAN single point, 2 runs (12 atoms): 3.5 min (20 k-points, spin-polarised, light settings) and 3.9 min (81 k-points) on 4 vCPUs (AMD EPYC).", "The learned potential PET-OMat, finite-difference Hessian to precondition DFT's relaxation (12 atoms): 8 s on 4 vCPUs (Intel Xeon).", "VASP, SCAN relaxation (12 atoms, 20 k-points, 4 steps): 3.5 min on 16 vCPUs (AMD EPYC).", "VASP, SCAN single point with band energies (12 atoms, 24 k-points, bands at 53 k-points): 4.0 min on 16 vCPUs (Intel Xeon).", "Together these used 2.5 vCPU-hours."]}}